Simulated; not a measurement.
{"subject": "A step of wet etching: the Si–N bond of SiF₃–NHSiH₃, attacked in water by water, helped by acetic acid, with 3 further water molecules", "context": "The cluster is a free molecule that stands for one site of silicon nitride, with no lattice to hold it. The etchant is met in etchants and developers with acetic acid. Clusters and etchants are crossed systematically, so this needn't be a workable etch, and one step's rate isn't a film's etch rate.", "cluster_smiles": "F[Si:1](F)(F)[NH:2][SiH3]", "etchant_smiles": "[OH2:3].CC(O)=O", "numbered_atoms": "1 is the centre, 2 leaves it, and 3 or an atom like it attacks. Protons on N, O, S and halogens are free to move, so the names are of the starting forms.", "total_charge": 0, "method": {"search": "A learned potential (OrbMol-v2), with a correction for the solvent that we fitted to DFT, searched at random for the complexes, intermediates and saddles, with protons passing directly or by way of the other molecules. It kept only paths on which the named etchant breaks the named bond, though a water may bind the centre too, and which leave the cluster's other bonds whole. So an attack by another of the molecules, on another bond or on a capping group may be faster. Most of that search ran on a quicker network that we taught to copy the potential, which then refined the lowest. All structures are closed shells, so no path by way of radicals, or of the solid's own electrons and holes, was searched.", "structures_and_vibrations": "B3LYP-D4 in PySCF, in a C-PCM continuum of water with SMD's radii (but at least 2 Å for metals), then converged the lowest candidates, followed each saddle downhill to both its ends by relaxations in short steps, and gave the vibrations, by differences of its forces. Its basis is def2-SVP on H to F, and def2-TZVP on heavier atoms without the main groups' f functions, with diffuse functions on N, chalcogens and halogens. Every structure, vibration and energy here is from DFT or beyond. ", "energies": "Final energies are single points by PySCF, in the def2-TZVPD basis with density fitting, in SMD's continuum of water at 25 °C, with SMD18's radii for Br and I and at least 2 Å for each metal. Elements past Kr have def2's scalar-relativistic core potentials, and there is no other relativity, no spin–orbit coupling and no counterpoise correction. The second continuum is C-PCM, with 1.2 times the van der Waals radii (1.32 Å for H, and at least 2.4 Å for metals) and no surface tensions. The values in a vacuum are on the same structures. There most ions with two or more negative charges don't bind their last electrons, which only the basis holds in. CCSD(T) is a composite estimate of its basis limit in a vacuum, with ωB97M-V's solvation energy added: Hartree–Fock in quadruple zeta, MP2's correlation extrapolated from triple and quadruple zeta (both by PySCF), and Psi4's DLPNO-CCSD(T) less its local MP2 in triple zeta, with its normal cut-offs, but for a tight one on pairs and looser ones on triples. The bases are jun-cc-pV(n+d)Z for H, B to F and Al to Cl, cc-pwCVnZ for the d block, and aug-cc-pwCVnZ less its highest diffuse shell for the heavier p block, with core potentials from Cu on. The d block's outer cores and the heavier p block's d shells are correlated, and other cores are frozen. On 14 small reactions of ours, the local approximation was 0.014 eV (0.6% of their mean size) from canonical CCSD(T) on average, and at most 0.04 eV (3%), and bound every complex a little too weakly.", "charges_and_bond_orders": "Charges, Wiberg's bond orders (both in intrinsic atomic orbitals) and frontier levels are ωB97M-V's in SMD. Atoms are numbered by their lines in that point's own structure, and angles are in degrees.", "free_energies": "A free energy adds to each method's energy the zero-point and thermal terms of a rigid rotor and harmonic oscillator, with Grimme's free-rotor entropy for soft modes, at 1 mol/L. Each state is the lowest arrangement that was found for it, with no symmetry number or entropy of conformers, so values are for one bond. Changes of conformer and of hydrogen bonds, the moves of protons away from an intermediate's centre or within the reactants' and products' complexes, and a metal's uptake of water are all taken to be fast.", "barriers_and_rates": "The barrier is the largest rise in free energy along the path, from the separate reactants, their complex, or any intermediate that is reached before that rise's top. B3LYP-D4, with estimated thermal terms, judges which minima off the path are so reached. But where such a minimum seemed deep enough to raise the barrier, and its way in lay within about 30 kJ/mol of that top, ωB97M-V at 25 °C settles it for all methods. Every method's barrier is along the path that is lowest by ωB97M-V, which needn't be its own lowest. Rates are Eyring's, with no tunnelling or recrossing. The continuum is that of pure water at 25 °C at every temperature, which is a rough stand-in for a hot or concentrated bath, and its own entropy is counted in the energy. Bringing molecules together costs a gas's entropy here, so a barrier from the separate reactants probably grows too fast with temperature, by roughly 15 kJ/mol in 100 K, and these rates give no reliable activation energy."}, "known_errors": "These calculations missed their check against measurements, in every method. On 31 measured rates of molecules in water, ωB97M-V's barriers are 13 kJ/mol (17%) off on average, which is over a hundredfold in rate. It orders 49 of 53 clearly different pairs of molecules' rates rightly, but its differences are about as far off as the measured ones are large. Against 19 etch rates of Si, Ge and their compounds, each taken as one site's barrier, it's 27 kJ/mol (30%) off, and orders only 16 of 21 clear pairs rightly, so it doesn't predict selectivities. Its 22 activation energies are 30 kJ/mol (51%) too low on average. No molecule tested an oxidation, fluoride's attack on Si, or any bond of Si or Ge but Si–O, and nothing tested HfO₂, ZrO₂, a low-k film or any III–V compound but AlN. For Si–N bonds, ωB97M-V's barriers are 38 kJ/mol (40%) too low on average against six etch rates of silicon nitride, and they wrongly make it faster than silica in dilute HF. Water's own path also runs in such a bath, so a barrier above water's doesn't mean that this etchant slows the step. In our own tests, three new searches in place of the one, with an earlier and less thorough way of following them up, moved 102 barriers by 4 kJ/mol (6%) on average, 13 of them by over 10, and by at most 26. Converging and vibrating the structures again in a triple-zeta basis on every atom moved 21 smaller cases' barriers by 1.2 kJ/mol (1.4%) on average, and by at most 4. The forces leave out the grid's response. Adding it, on a finer grid, moved 34 structures' free energies by 0.3 kJ/mol on average (0.4% of a typical barrier), and by at most 3.", "separate_reactants": {"about": "The zero of every level is the cluster alone at 1 mol/L, and the etchant together with its waters at 1 mol/L, each in the continuum. The etchant's waters are arranged as in a further search, for forms with fewer hydrogen bonds, whose softer vibrations lower the free energy. ", "cluster": {"centre": "Si2", "centre's_charge": 2.09, "centre's_neighbours": [{"atoms": "Si2–N5", "group": "NH(Si), which leaves", "length_ang": 1.665, "bond_order": 0.86, "charge": -1.22, "hydrogen_bonds_accepted": 0}, {"atoms": "Si2–F1", "group": "F", "length_ang": 1.595, "bond_order": 0.65, "charge": -0.57, "hydrogen_bonds_accepted": 0, "angle_from_the_leaving_atom": 115}, {"atoms": "Si2–F3", "group": "F", "length_ang": 1.59, "bond_order": 0.65, "charge": -0.57, "hydrogen_bonds_accepted": 0, "angle_from_the_leaving_atom": 111}, {"atoms": "Si2–F4", "group": "F", "length_ang": 1.592, "bond_order": 0.65, "charge": -0.57, "hydrogen_bonds_accepted": 0, "angle_from_the_leaving_atom": 113}], "highest_filled_eV": -10.574, "lowest_empty_eV": 0.729, "imaginary_modes_counted_as_real_per_cm": ["52i"]}, "etchant_with_its_waters": {"molecules": "C₂H₄O₂ + 4 H₂O", "highest_filled_eV": -10.804, "imaginary_modes_counted_as_real_per_cm": ["11i"]}}, "mechanism": "associative: the centre takes a new group, and the bond breaks afterwards", "lowest_path_found": [{"point": "the reactants' complex", "molecules": "Si₂H₄NF₃ + C₂H₄O₂ + 4 H₂O", "free_energy_at_25_C_kJ_per_mol": {"ωB97M-V": 26.9, "PBE0-D3(BJ)": 24.8, "r²SCAN-D4": 23.0, "LC-ωPBE-D3(BJ)": 29.6, "ωB97M-V in C-PCM": 28.4}, "energy_without_thermal_terms_by_ωB97M-V_kJ_per_mol": -39.7, "centre": "Si2", "centre's_charge": 2.07, "centre's_neighbours": [{"atoms": "Si2–N5", "group": "NH(Si), which leaves", "length_ang": 1.66, "bond_order": 0.87, "charge": -1.23, "hydrogen_bonds_accepted": 0}, {"atoms": "Si2–F1", "group": "F", "length_ang": 1.593, "bond_order": 0.65, "charge": -0.57, "hydrogen_bonds_accepted": 0, "angle_from_the_leaving_atom": 113}, {"atoms": "Si2–F3", "group": "F", "length_ang": 1.592, "bond_order": 0.65, "charge": -0.56, "hydrogen_bonds_accepted": 0, "angle_from_the_leaving_atom": 113}, {"atoms": "Si2–F4", "group": "F", "length_ang": 1.599, "bond_order": 0.64, "charge": -0.57, "hydrogen_bonds_accepted": 0, "angle_from_the_leaving_atom": 115}], "imaginary_modes_counted_as_real_per_cm": ["23i"]}, {"point": "held point 1", "what": "No lower saddle was found for this part, in which Si2–O13 forms. In its place this is the structure relaxed with Si2–O13 held apart, from which DFT falls to the bonded side when it's let go.", "force_left_on_that_bond_eV_per_ang": 0.01, "free_energy_at_25_C_kJ_per_mol": {"ωB97M-V": 31.0, "PBE0-D3(BJ)": 32.7, "r²SCAN-D4": 29.7, "LC-ωPBE-D3(BJ)": 35.1, "ωB97M-V in C-PCM": 34.4}, "energy_without_thermal_terms_by_ωB97M-V_kJ_per_mol": -35.8, "centre": "Si2", "centre's_charge": 2.06, "centre's_neighbours": [{"atoms": "Si2–N5", "group": "NH(Si), which leaves", "length_ang": 1.661, "bond_order": 0.87, "charge": -1.22, "hydrogen_bonds_accepted": 0}, {"atoms": "Si2–F1", "group": "F", "length_ang": 1.596, "bond_order": 0.65, "charge": -0.57, "hydrogen_bonds_accepted": 0, "angle_from_the_leaving_atom": 115}, {"atoms": "Si2–F3", "group": "F", "length_ang": 1.598, "bond_order": 0.64, "charge": -0.57, "hydrogen_bonds_accepted": 0, "angle_from_the_leaving_atom": 109}, {"atoms": "Si2–F4", "group": "F", "length_ang": 1.592, "bond_order": 0.65, "charge": -0.57, "hydrogen_bonds_accepted": 0, "angle_from_the_leaving_atom": 117}, {"atoms": "Si2–O13", "group": "OH₂", "length_ang": 3.37, "bond_order": 0, "charge": -0.84, "hydrogen_bonds_accepted": 0, "angle_from_the_leaving_atom": 79}]}, {"point": "intermediate 1", "what": "an adduct", "molecules": "Si₂H₆NOF₃ + C₂H₄O₂ + 3 H₂O", "free_energy_at_25_C_kJ_per_mol": {"ωB97M-V": 12.5, "PBE0-D3(BJ)": 10.2, "r²SCAN-D4": 3.8, "LC-ωPBE-D3(BJ)": 10.4, "ωB97M-V in C-PCM": 15.1}, "energy_without_thermal_terms_by_ωB97M-V_kJ_per_mol": -55.6, "centre": "Si2", "centre's_charge": 1.98, "centre's_neighbours": [{"atoms": "Si2–N5", "group": "NH(Si), which leaves", "length_ang": 1.709, "bond_order": 0.8, "charge": -1.2, "hydrogen_bonds_accepted": 0}, {"atoms": "Si2–F1", "group": "F", "length_ang": 1.635, "bond_order": 0.6, "charge": -0.6, "hydrogen_bonds_accepted": 0, "angle_from_the_leaving_atom": 122}, {"atoms": "Si2–F3", "group": "F", "length_ang": 1.681, "bond_order": 0.52, "charge": -0.64, "hydrogen_bonds_accepted": 0, "angle_from_the_leaving_atom": 94}, {"atoms": "Si2–F4", "group": "F", "length_ang": 1.737, "bond_order": 0.45, "charge": -0.6, "hydrogen_bonds_accepted": 1, "angle_from_the_leaving_atom": 90}, {"atoms": "Si2–O7", "group": "OH₂", "length_ang": 1.724, "bond_order": 0.56, "charge": -0.73, "hydrogen_bonds_accepted": 0, "angle_from_the_leaving_atom": 124}], "imaginary_modes_counted_as_real_per_cm": ["12i"]}, {"point": "saddle 1", "what": "Between the two ends of its descents, H20 moves from O7 to O12.", "unstable_mode_per_cm": "372i", "that_mode_mostly_changes": ["O12–H20", "O7–H20"], "free_energy_at_25_C_kJ_per_mol": {"ωB97M-V": 13.3, "PBE0-D3(BJ)": 9.7, "r²SCAN-D4": 2.4, "LC-ωPBE-D3(BJ)": 10.2, "ωB97M-V in C-PCM": 16.4}, "energy_without_thermal_terms_by_ωB97M-V_kJ_per_mol": -54.0, "note": "By ωB97M-V, with the thermal terms, it lies under a neighbouring minimum, and so is no barrier from that side.", "centre": "Si2", "centre's_charge": 1.97, "centre's_neighbours": [{"atoms": "Si2–N5", "group": "NH(Si), which leaves", "length_ang": 1.711, "bond_order": 0.79, "charge": -1.2, "hydrogen_bonds_accepted": 0}, {"atoms": "Si2–F1", "group": "F", "length_ang": 1.638, "bond_order": 0.6, "charge": -0.6, "hydrogen_bonds_accepted": 0, "angle_from_the_leaving_atom": 122}, {"atoms": "Si2–F3", "group": "F", "length_ang": 1.685, "bond_order": 0.52, "charge": -0.65, "hydrogen_bonds_accepted": 0, "angle_from_the_leaving_atom": 94}, {"atoms": "Si2–F4", "group": "F", "length_ang": 1.746, "bond_order": 0.44, "charge": -0.6, "hydrogen_bonds_accepted": 1, "angle_from_the_leaving_atom": 90}, {"atoms": "Si2–O7", "group": "OH₂", "length_ang": 1.709, "bond_order": 0.59, "charge": -0.77, "hydrogen_bonds_accepted": 0, "angle_from_the_leaving_atom": 124}], "other_changing_bonds": [{"atoms": "O7–H20", "length_ang": 1.164, "bond_order": 0.45}, {"atoms": "O12–H20", "length_ang": 1.25, "bond_order": 0.38}]}, {"point": "intermediate 2", "what": "an adduct", "molecules": "Si₂H₅NOF₃⁻ + C₂H₄O₂ + H₃O⁺ + 2 H₂O", "free_energy_at_25_C_kJ_per_mol": {"ωB97M-V": 13.4, "PBE0-D3(BJ)": 12.2, "r²SCAN-D4": 4.0, "LC-ωPBE-D3(BJ)": 13.6, "ωB97M-V in C-PCM": 22.4}, "energy_without_thermal_terms_by_ωB97M-V_kJ_per_mol": -66.5, "centre": "Si2", "centre's_charge": 1.95, "centre's_neighbours": [{"atoms": "Si2–N5", "group": "NH(Si), which leaves", "length_ang": 1.716, "bond_order": 0.77, "charge": -1.2, "hydrogen_bonds_accepted": 0}, {"atoms": "Si2–F1", "group": "F", "length_ang": 1.639, "bond_order": 0.59, "charge": -0.6, "hydrogen_bonds_accepted": 0, "angle_from_the_leaving_atom": 121}, {"atoms": "Si2–F3", "group": "F", "length_ang": 1.717, "bond_order": 0.48, "charge": -0.62, "hydrogen_bonds_accepted": 1, "angle_from_the_leaving_atom": 92}, {"atoms": "Si2–F4", "group": "F", "length_ang": 1.762, "bond_order": 0.44, "charge": -0.61, "hydrogen_bonds_accepted": 1, "angle_from_the_leaving_atom": 89}, {"atoms": "Si2–O7", "group": "OH", "length_ang": 1.678, "bond_order": 0.67, "charge": -0.86, "hydrogen_bonds_accepted": 1, "angle_from_the_leaving_atom": 124}]}, {"point": "saddle 2", "what": "Between the two ends of its descents, H19 moves from O7 to O10 and H26 moves from O11 to N5.", "unstable_mode_per_cm": "1016i", "that_mode_mostly_changes": ["N5–H26", "O11–H26"], "free_energy_at_25_C_kJ_per_mol": {"ωB97M-V": 31.2, "PBE0-D3(BJ)": 21.4, "r²SCAN-D4": 11.1, "LC-ωPBE-D3(BJ)": 23.7, "ωB97M-V in C-PCM": 41.6}, "energy_without_thermal_terms_by_ωB97M-V_kJ_per_mol": -41.1, "centre": "Si2", "centre's_charge": 1.98, "centre's_neighbours": [{"atoms": "Si2–N5", "group": "NH(Si), which leaves", "length_ang": 1.797, "bond_order": 0.61, "charge": -1.08, "hydrogen_bonds_accepted": 1}, {"atoms": "Si2–F1", "group": "F", "length_ang": 1.696, "bond_order": 0.52, "charge": -0.64, "hydrogen_bonds_accepted": 0, "angle_from_the_leaving_atom": 91}, {"atoms": "Si2–F3", "group": "F", "length_ang": 1.632, "bond_order": 0.61, "charge": -0.59, "hydrogen_bonds_accepted": 0, "angle_from_the_leaving_atom": 118}, {"atoms": "Si2–F4", "group": "F", "length_ang": 1.715, "bond_order": 0.47, "charge": -0.61, "hydrogen_bonds_accepted": 1, "angle_from_the_leaving_atom": 88}, {"atoms": "Si2–O14", "group": "OH", "length_ang": 1.666, "bond_order": 0.71, "charge": -0.87, "hydrogen_bonds_accepted": 1, "angle_from_the_leaving_atom": 122}], "other_changing_bonds": [{"atoms": "N5–H26", "length_ang": 1.29, "bond_order": 0.42}, {"atoms": "O7–H19", "length_ang": 1.032, "bond_order": 0.64}, {"atoms": "O10–H19", "length_ang": 1.542, "bond_order": 0.18}, {"atoms": "O11–H26", "length_ang": 1.219, "bond_order": 0.41}]}, {"point": "intermediate 3", "what": "an adduct", "molecules": "Si₂H₆NOF₃ + C₂H₄O₂ + 3 H₂O", "free_energy_at_25_C_kJ_per_mol": {"ωB97M-V": -9.0, "PBE0-D3(BJ)": -8.2, "r²SCAN-D4": -14.0, "LC-ωPBE-D3(BJ)": -10.0, "ωB97M-V in C-PCM": -4.6}, "energy_without_thermal_terms_by_ωB97M-V_kJ_per_mol": -89.8, "centre": "Si2", "centre's_charge": 2.0, "centre's_neighbours": [{"atoms": "Si2–N5", "group": "NH₂(Si), which leaves", "length_ang": 1.956, "bond_order": 0.45, "charge": -0.95, "hydrogen_bonds_accepted": 0}, {"atoms": "Si2–F1", "group": "F", "length_ang": 1.633, "bond_order": 0.59, "charge": -0.59, "hydrogen_bonds_accepted": 0, "angle_from_the_leaving_atom": 87}, {"atoms": "Si2–F3", "group": "F", "length_ang": 1.668, "bond_order": 0.56, "charge": -0.62, "hydrogen_bonds_accepted": 0, "angle_from_the_leaving_atom": 177}, {"atoms": "Si2–F4", "group": "F", "length_ang": 1.638, "bond_order": 0.58, "charge": -0.59, "hydrogen_bonds_accepted": 1, "angle_from_the_leaving_atom": 87}, {"atoms": "Si2–O14", "group": "OH", "length_ang": 1.643, "bond_order": 0.74, "charge": -0.89, "hydrogen_bonds_accepted": 1, "angle_from_the_leaving_atom": 88}]}, {"point": "held point 2", "what": "No lower saddle was found for this part, in which Si2–N5 breaks. In its place this is the structure relaxed with Si2–N5 held apart, from which DFT falls to the bonded side when it's let go.", "force_left_on_that_bond_eV_per_ang": 0.12, "free_energy_at_25_C_kJ_per_mol": {"ωB97M-V": 3.5, "PBE0-D3(BJ)": 3.6, "r²SCAN-D4": -5.5, "LC-ωPBE-D3(BJ)": 7.3, "ωB97M-V in C-PCM": 4.0}, "energy_without_thermal_terms_by_ωB97M-V_kJ_per_mol": -55.6, "centre": "Si2", "centre's_charge": 2.11, "centre's_neighbours": [{"atoms": "Si2–N5", "group": "NH₂(Si), which leaves", "length_ang": 3.416, "bond_order": 0.03, "charge": -1.03, "hydrogen_bonds_accepted": 0}, {"atoms": "Si2–F1", "group": "F", "length_ang": 1.589, "bond_order": 0.65, "charge": -0.57, "hydrogen_bonds_accepted": 0, "angle_from_the_leaving_atom": 74}, {"atoms": "Si2–F3", "group": "F", "length_ang": 1.588, "bond_order": 0.65, "charge": -0.57, "hydrogen_bonds_accepted": 0, "angle_from_the_leaving_atom": 69}, {"atoms": "Si2–F4", "group": "F", "length_ang": 1.594, "bond_order": 0.65, "charge": -0.58, "hydrogen_bonds_accepted": 0, "angle_from_the_leaving_atom": 172}, {"atoms": "Si2–O7", "group": "OH", "length_ang": 1.581, "bond_order": 0.86, "charge": -0.93, "hydrogen_bonds_accepted": 1, "angle_from_the_leaving_atom": 78}]}, {"point": "the products' complex", "molecules": "SiH₂O₂F₃⁻ + C₂H₄O₂ + SiH₆N⁺ + 2 H₂O", "free_energy_at_25_C_kJ_per_mol": {"ωB97M-V": -40.5, "PBE0-D3(BJ)": -36.4, "r²SCAN-D4": -46.6, "LC-ωPBE-D3(BJ)": -40.4, "ωB97M-V in C-PCM": -32.0}, "energy_without_thermal_terms_by_ωB97M-V_kJ_per_mol": -123.8, "centre": "Si2", "centre's_charge": 1.99, "centre's_neighbours": [{"atoms": "Si2–N5", "group": "NH₃(Si), which leaves", "length_ang": 3.689, "bond_order": 0, "charge": -0.79, "hydrogen_bonds_accepted": 0}, {"atoms": "Si2–F1", "group": "F", "length_ang": 1.727, "bond_order": 0.47, "charge": -0.62, "hydrogen_bonds_accepted": 1}, {"atoms": "Si2–F3", "group": "F", "length_ang": 1.712, "bond_order": 0.49, "charge": -0.65, "hydrogen_bonds_accepted": 0}, {"atoms": "Si2–F4", "group": "F", "length_ang": 1.639, "bond_order": 0.59, "charge": -0.61, "hydrogen_bonds_accepted": 0}, {"atoms": "Si2–O7", "group": "OH", "length_ang": 1.666, "bond_order": 0.71, "charge": -0.92, "hydrogen_bonds_accepted": 0}, {"atoms": "Si2–O14", "group": "OH", "length_ang": 1.665, "bond_order": 0.69, "charge": -0.9, "hydrogen_bonds_accepted": 1}], "imaginary_modes_counted_as_real_per_cm": ["42i"]}], "barrier": {"at_25_C_kJ_per_mol": {"ωB97M-V": 31.2, "PBE0-D3(BJ)": 32.7, "r²SCAN-D4": 29.7, "LC-ωPBE-D3(BJ)": 35.1, "ωB97M-V in C-PCM": 41.6}, "range_over_the_methods_kJ_per_mol": 11.9, "that_range_as_percent_of_ωB97M-V's_barrier": 38, "by_ωB97M-V_it_runs": "from the separate reactants to saddle 2", "its_parts_by_ωB97M-V_kJ_per_mol": {"energy_in_a_vacuum": -27.4, "the_continuum": -13.6, "zero_point_energy": 6.0, "thermal_enthalpy": -8.2, "minus_T_times_entropy": 74.5}, "the_same_rise_by_the_structures'_B3LYP-D4_kJ_per_mol": 21.8}, "rates": [{"celsius": 25, "barrier_by_ωB97M-V_kJ_per_mol": 31.2, "log10_of_the_rate_per_second_with_1_mol_per_L_of_etchant": {"ωB97M-V": 7.3, "PBE0-D3(BJ)": 7.1, "r²SCAN-D4": 7.6, "LC-ωPBE-D3(BJ)": 6.6, "ωB97M-V in C-PCM": 5.5}, "log10_of_the_dilute_rate_constant_from_the_separate_reactants_by_ωB97M-V_L_per_mol_s": 7.3}, {"celsius": 80, "barrier_by_ωB97M-V_kJ_per_mol": 44.5, "log10_of_the_rate_per_second_with_1_mol_per_L_of_etchant": {"ωB97M-V": 6.3, "PBE0-D3(BJ)": 6.4, "r²SCAN-D4": 6.9, "LC-ωPBE-D3(BJ)": 6.1, "ωB97M-V in C-PCM": 4.7}}], "another_path": {"mechanism": "associative: the centre takes a new group, and the bond breaks afterwards", "points": ["the reactants' complex", "held point 1", "intermediate 1", "saddle 1", "intermediate 2", "saddle 2", "intermediate 3", {"point": "saddle 3", "what": "Between the two ends of its descents, Si2–O7 forms.", "unstable_mode_per_cm": "81i", "that_mode_mostly_changes": ["Si2–O7"], "free_energy_at_25_C_kJ_per_mol": {"ωB97M-V": 9.0, "PBE0-D3(BJ)": 14.7, "r²SCAN-D4": 5.3, "LC-ωPBE-D3(BJ)": 10.9, "ωB97M-V in C-PCM": 12.0}, "energy_without_thermal_terms_by_ωB97M-V_kJ_per_mol": -75.6, "centre": "Si2", "centre's_charge": 1.98, "centre's_neighbours": [{"atoms": "Si2–N5", "group": "NH₂(Si), which leaves", "length_ang": 1.953, "bond_order": 0.45, "charge": -0.94, "hydrogen_bonds_accepted": 0}, {"atoms": "Si2–F1", "group": "F", "length_ang": 1.637, "bond_order": 0.57, "charge": -0.6, "hydrogen_bonds_accepted": 0, "angle_from_the_leaving_atom": 92}, {"atoms": "Si2–F3", "group": "F", "length_ang": 1.665, "bond_order": 0.56, "charge": -0.62, "hydrogen_bonds_accepted": 0, "angle_from_the_leaving_atom": 171}, {"atoms": "Si2–F4", "group": "F", "length_ang": 1.649, "bond_order": 0.58, "charge": -0.61, "hydrogen_bonds_accepted": 0, "angle_from_the_leaving_atom": 86}, {"atoms": "Si2–O7", "group": "OH₂", "length_ang": 2.733, "bond_order": 0.09, "charge": -0.73, "hydrogen_bonds_accepted": 1, "angle_from_the_leaving_atom": 84}, {"atoms": "Si2–O14", "group": "OH", "length_ang": 1.668, "bond_order": 0.69, "charge": -0.89, "hydrogen_bonds_accepted": 1, "angle_from_the_leaving_atom": 87}]}, {"point": "intermediate 4", "what": "an adduct", "molecules": "Si₂H₈NO₂F₃ + C₂H₄O₂ + 2 H₂O", "free_energy_at_25_C_kJ_per_mol": {"ωB97M-V": -19.8, "PBE0-D3(BJ)": -16.0, "r²SCAN-D4": -24.8, "LC-ωPBE-D3(BJ)": -23.8, "ωB97M-V in C-PCM": -19.6}, "energy_without_thermal_terms_by_ωB97M-V_kJ_per_mol": -106.5, "centre": "Si2", "centre's_charge": 1.95, "centre's_neighbours": [{"atoms": "Si2–N5", "group": "NH₂(Si), which leaves", "length_ang": 1.981, "bond_order": 0.41, "charge": -0.94, "hydrogen_bonds_accepted": 0}, {"atoms": "Si2–F1", "group": "F", "length_ang": 1.687, "bond_order": 0.52, "charge": -0.64, "hydrogen_bonds_accepted": 0, "angle_from_the_leaving_atom": 86}, {"atoms": "Si2–F3", "group": "F", "length_ang": 1.683, "bond_order": 0.54, "charge": -0.64, "hydrogen_bonds_accepted": 0, "angle_from_the_leaving_atom": 177}, {"atoms": "Si2–F4", "group": "F", "length_ang": 1.686, "bond_order": 0.53, "charge": -0.64, "hydrogen_bonds_accepted": 0, "angle_from_the_leaving_atom": 89}, {"atoms": "Si2–O7", "group": "OH", "length_ang": 1.752, "bond_order": 0.55, "charge": -0.86, "hydrogen_bonds_accepted": 1, "angle_from_the_leaving_atom": 89}, {"atoms": "Si2–O14", "group": "OH₂", "length_ang": 1.831, "bond_order": 0.44, "charge": -0.72, "hydrogen_bonds_accepted": 0, "angle_from_the_leaving_atom": 86}]}, {"point": "held point 3", "what": "No lower saddle was found for this part, in which Si2–N5 breaks. In its place this is the structure relaxed with Si2–N5 held apart, from which DFT falls to the bonded side when it's let go.", "force_left_on_that_bond_eV_per_ang": 0.03, "free_energy_at_25_C_kJ_per_mol": {"ωB97M-V": -1.6, "PBE0-D3(BJ)": 2.0, "r²SCAN-D4": -8.2, "LC-ωPBE-D3(BJ)": -0.8, "ωB97M-V in C-PCM": 2.3}, "energy_without_thermal_terms_by_ωB97M-V_kJ_per_mol": -69.7, "centre": "Si2", "centre's_charge": 2.03, "centre's_neighbours": [{"atoms": "Si2–N5", "group": "NH₂(Si), which leaves", "length_ang": 3.419, "bond_order": 0, "charge": -1.03, "hydrogen_bonds_accepted": 0}, {"atoms": "Si2–F1", "group": "F", "length_ang": 1.633, "bond_order": 0.6, "charge": -0.6, "hydrogen_bonds_accepted": 0, "angle_from_the_leaving_atom": 70}, {"atoms": "Si2–F3", "group": "F", "length_ang": 1.625, "bond_order": 0.6, "charge": -0.6, "hydrogen_bonds_accepted": 0, "angle_from_the_leaving_atom": 177}, {"atoms": "Si2–F4", "group": "F", "length_ang": 1.675, "bond_order": 0.55, "charge": -0.63, "hydrogen_bonds_accepted": 0, "angle_from_the_leaving_atom": 87}, {"atoms": "Si2–O7", "group": "OH", "length_ang": 1.675, "bond_order": 0.68, "charge": -0.87, "hydrogen_bonds_accepted": 1, "angle_from_the_leaving_atom": 69}, {"atoms": "Si2–O14", "group": "OH₂", "length_ang": 1.803, "bond_order": 0.47, "charge": -0.72, "hydrogen_bonds_accepted": 0, "angle_from_the_leaving_atom": 85}]}, "the products' complex"], "barrier_at_25_C_kJ_per_mol": {"ωB97M-V": 31.2, "PBE0-D3(BJ)": 32.7, "r²SCAN-D4": 29.7, "LC-ωPBE-D3(BJ)": 35.1, "ωB97M-V in C-PCM": 41.6}}, "other_minima": [{"point": "intermediate 5", "what": "an adduct", "molecules": "Si₂H₇NO₂F₃⁻ + C₂H₄O₂ + H₃O⁺ + H₂O", "free_energy_at_25_C_kJ_per_mol": {"ωB97M-V": -5.3, "PBE0-D3(BJ)": -3.2, "r²SCAN-D4": -18.1, "LC-ωPBE-D3(BJ)": -9.0, "ωB97M-V in C-PCM": -1.6}, "energy_without_thermal_terms_by_ωB97M-V_kJ_per_mol": -89.3, "centre": "Si2", "centre's_charge": 1.92, "centre's_neighbours": [{"atoms": "Si2–N5", "group": "NH₂(Si), which leaves", "length_ang": 1.988, "bond_order": 0.42, "charge": -0.93, "hydrogen_bonds_accepted": 0}, {"atoms": "Si2–F1", "group": "F", "length_ang": 1.728, "bond_order": 0.46, "charge": -0.6, "hydrogen_bonds_accepted": 1, "angle_from_the_leaving_atom": 87}, {"atoms": "Si2–F3", "group": "F", "length_ang": 1.7, "bond_order": 0.51, "charge": -0.65, "hydrogen_bonds_accepted": 0, "angle_from_the_leaving_atom": 86}, {"atoms": "Si2–F4", "group": "F", "length_ang": 1.697, "bond_order": 0.52, "charge": -0.64, "hydrogen_bonds_accepted": 0, "angle_from_the_leaving_atom": 87}, {"atoms": "Si2–O7", "group": "OH", "length_ang": 1.746, "bond_order": 0.58, "charge": -0.85, "hydrogen_bonds_accepted": 1, "angle_from_the_leaving_atom": 179}, {"atoms": "Si2–O14", "group": "OH", "length_ang": 1.768, "bond_order": 0.53, "charge": -0.85, "hydrogen_bonds_accepted": 1, "angle_from_the_leaving_atom": 89}]}, {"point": "intermediate 6", "what": "an adduct", "molecules": "Si₂C₂H₁₀NO₃F₃ + 3 H₂O", "free_energy_at_25_C_kJ_per_mol": {"ωB97M-V": -19.1, "PBE0-D3(BJ)": -13.8, "r²SCAN-D4": -24.7, "LC-ωPBE-D3(BJ)": -21.4, "ωB97M-V in C-PCM": -14.8}, "energy_without_thermal_terms_by_ωB97M-V_kJ_per_mol": -105.1, "centre": "Si2", "centre's_charge": 1.93, "centre's_neighbours": [{"atoms": "Si2–N5", "group": "NH₂(Si), which leaves", "length_ang": 1.928, "bond_order": 0.47, "charge": -0.93, "hydrogen_bonds_accepted": 0}, {"atoms": "Si2–F1", "group": "F", "length_ang": 1.696, "bond_order": 0.5, "charge": -0.61, "hydrogen_bonds_accepted": 1, "angle_from_the_leaving_atom": 89}, {"atoms": "Si2–F3", "group": "F", "length_ang": 1.675, "bond_order": 0.53, "charge": -0.64, "hydrogen_bonds_accepted": 0, "angle_from_the_leaving_atom": 89}, {"atoms": "Si2–F4", "group": "F", "length_ang": 1.688, "bond_order": 0.51, "charge": -0.61, "hydrogen_bonds_accepted": 1, "angle_from_the_leaving_atom": 90}, {"atoms": "Si2–O11", "group": "O(C)", "length_ang": 1.802, "bond_order": 0.48, "charge": -0.64, "hydrogen_bonds_accepted": 0, "angle_from_the_leaving_atom": 87}, {"atoms": "Si2–O13", "group": "OH₂", "length_ang": 1.807, "bond_order": 0.49, "charge": -0.72, "hydrogen_bonds_accepted": 0, "angle_from_the_leaving_atom": 179}]}], "ways_into_side_wells": [{"from": "intermediate 1", "to": "intermediate 6", "point": "saddle 4", "what": "Between the two ends of its descents, Si2–O10 forms and H28 moves from O11 to N5.", "unstable_mode_per_cm": "52i", "that_mode_mostly_changes": ["Si2–O10"], "free_energy_at_25_C_kJ_per_mol": {"ωB97M-V": 34.8, "PBE0-D3(BJ)": 38.2, "r²SCAN-D4": 25.7, "LC-ωPBE-D3(BJ)": 34.9, "ωB97M-V in C-PCM": 38.7}, "energy_without_thermal_terms_by_ωB97M-V_kJ_per_mol": -40.3, "centre": "Si2", "centre's_charge": 1.95, "centre's_neighbours": [{"atoms": "Si2–N5", "group": "NH(Si), which leaves", "length_ang": 1.784, "bond_order": 0.66, "charge": -1.15, "hydrogen_bonds_accepted": 1}, {"atoms": "Si2–F1", "group": "F", "length_ang": 1.641, "bond_order": 0.57, "charge": -0.61, "hydrogen_bonds_accepted": 0, "angle_from_the_leaving_atom": 103}, {"atoms": "Si2–F3", "group": "F", "length_ang": 1.669, "bond_order": 0.53, "charge": -0.61, "hydrogen_bonds_accepted": 0, "angle_from_the_leaving_atom": 91}, {"atoms": "Si2–F4", "group": "F", "length_ang": 1.665, "bond_order": 0.54, "charge": -0.63, "hydrogen_bonds_accepted": 0, "angle_from_the_leaving_atom": 91}, {"atoms": "Si2–O7", "group": "OH₂", "length_ang": 1.793, "bond_order": 0.51, "charge": -0.7, "hydrogen_bonds_accepted": 0, "angle_from_the_leaving_atom": 161}, {"atoms": "Si2–O10", "group": "O(C)", "length_ang": 2.525, "bond_order": 0.13, "charge": -0.57, "hydrogen_bonds_accepted": 1, "angle_from_the_leaving_atom": 85}], "other_changing_bonds": [{"atoms": "O11–H28", "length_ang": 1.038, "bond_order": 0.64}]}, {"from": "intermediate 3", "to": "intermediate 6", "point": "saddle 5", "what": "Between the two ends of its descents, Si2–O10 forms, H25 moves from O12 to O14, H26 moves from O10 to O12 and H30 moves from O14 to O13.", "unstable_mode_per_cm": "503i", "that_mode_mostly_changes": ["O12–H26", "O10–H26"], "free_energy_at_25_C_kJ_per_mol": {"ωB97M-V": 17.4, "PBE0-D3(BJ)": 23.5, "r²SCAN-D4": 8.4, "LC-ωPBE-D3(BJ)": 15.6, "ωB97M-V in C-PCM": 24.3}, "energy_without_thermal_terms_by_ωB97M-V_kJ_per_mol": -56.5, "centre": "Si2", "centre's_charge": 1.93, "centre's_neighbours": [{"atoms": "Si2–N5", "group": "NH₂(Si), which leaves", "length_ang": 1.929, "bond_order": 0.48, "charge": -0.94, "hydrogen_bonds_accepted": 0}, {"atoms": "Si2–F1", "group": "F", "length_ang": 1.674, "bond_order": 0.53, "charge": -0.63, "hydrogen_bonds_accepted": 0, "angle_from_the_leaving_atom": 87}, {"atoms": "Si2–F3", "group": "F", "length_ang": 1.677, "bond_order": 0.53, "charge": -0.61, "hydrogen_bonds_accepted": 1, "angle_from_the_leaving_atom": 91}, {"atoms": "Si2–F4", "group": "F", "length_ang": 1.674, "bond_order": 0.51, "charge": -0.62, "hydrogen_bonds_accepted": 0, "angle_from_the_leaving_atom": 89}, {"atoms": "Si2–O10", "group": "OH(C)", "length_ang": 2.1, "bond_order": 0.28, "charge": -0.55, "hydrogen_bonds_accepted": 0, "angle_from_the_leaving_atom": 84}, {"atoms": "Si2–O13", "group": "OH", "length_ang": 1.704, "bond_order": 0.64, "charge": -0.88, "hydrogen_bonds_accepted": 1, "angle_from_the_leaving_atom": 171}], "other_changing_bonds": [{"atoms": "O10–H26", "length_ang": 1.166, "bond_order": 0.46}, {"atoms": "O12–H26", "length_ang": 1.259, "bond_order": 0.37}, {"atoms": "O14–H25", "length_ang": 1.608, "bond_order": 0.15}]}, {"from": "the reactants' complex", "to": "an adduct", "point": "saddle 6", "what": "Between the two ends of its descents, Si2–O11 forms and H30 moves from O10 to O14.", "unstable_mode_per_cm": "115i", "that_mode_mostly_changes": ["Si2–O11"], "free_energy_at_25_C_kJ_per_mol": {"ωB97M-V": 34.4, "PBE0-D3(BJ)": 38.4, "r²SCAN-D4": 31.3, "LC-ωPBE-D3(BJ)": 38.2, "ωB97M-V in C-PCM": 39.8}, "energy_without_thermal_terms_by_ωB97M-V_kJ_per_mol": -31.1, "centre": "Si2", "centre's_charge": 2.0, "centre's_neighbours": [{"atoms": "Si2–N5", "group": "NH(Si), which leaves", "length_ang": 1.68, "bond_order": 0.85, "charge": -1.2, "hydrogen_bonds_accepted": 0}, {"atoms": "Si2–F1", "group": "F", "length_ang": 1.63, "bond_order": 0.59, "charge": -0.6, "hydrogen_bonds_accepted": 0, "angle_from_the_leaving_atom": 100}, {"atoms": "Si2–F3", "group": "F", "length_ang": 1.603, "bond_order": 0.64, "charge": -0.57, "hydrogen_bonds_accepted": 0, "angle_from_the_leaving_atom": 123}, {"atoms": "Si2–F4", "group": "F", "length_ang": 1.611, "bond_order": 0.62, "charge": -0.56, "hydrogen_bonds_accepted": 1, "angle_from_the_leaving_atom": 121}, {"atoms": "Si2–O11", "group": "O(C)", "length_ang": 2.3, "bond_order": 0.2, "charge": -0.58, "hydrogen_bonds_accepted": 1, "angle_from_the_leaving_atom": 84}], "other_changing_bonds": [{"atoms": "O10–H30", "length_ang": 1.046, "bond_order": 0.61}, {"atoms": "O14–H30", "length_ang": 1.492, "bond_order": 0.21}]}, {"from": "an adduct", "to": "an adduct", "point": "saddle 7", "what": "Between the two ends of its descents, H24 moves from O12 to N5.", "unstable_mode_per_cm": "975i", "that_mode_mostly_changes": ["N5–H24", "O12–H24"], "free_energy_at_25_C_kJ_per_mol": {"ωB97M-V": 42.3, "PBE0-D3(BJ)": 37.4, "r²SCAN-D4": 29.4, "LC-ωPBE-D3(BJ)": 38.7, "ωB97M-V in C-PCM": 47.8}, "energy_without_thermal_terms_by_ωB97M-V_kJ_per_mol": -29.8, "centre": "Si2", "centre's_charge": 1.99, "centre's_neighbours": [{"atoms": "Si2–N5", "group": "NH(Si), which leaves", "length_ang": 1.787, "bond_order": 0.63, "charge": -1.07, "hydrogen_bonds_accepted": 1}, {"atoms": "Si2–F1", "group": "F", "length_ang": 1.674, "bond_order": 0.55, "charge": -0.63, "hydrogen_bonds_accepted": 0, "angle_from_the_leaving_atom": 91}, {"atoms": "Si2–F3", "group": "F", "length_ang": 1.623, "bond_order": 0.61, "charge": -0.59, "hydrogen_bonds_accepted": 0, "angle_from_the_leaving_atom": 120}, {"atoms": "Si2–F4", "group": "F", "length_ang": 1.638, "bond_order": 0.6, "charge": -0.57, "hydrogen_bonds_accepted": 1, "angle_from_the_leaving_atom": 124}, {"atoms": "Si2–O11", "group": "O(C)", "length_ang": 1.778, "bond_order": 0.5, "charge": -0.67, "hydrogen_bonds_accepted": 0, "angle_from_the_leaving_atom": 85}], "other_changing_bonds": [{"atoms": "N5–H24", "length_ang": 1.293, "bond_order": 0.42}, {"atoms": "O12–H24", "length_ang": 1.228, "bond_order": 0.41}]}, {"from": "an adduct", "to": "an adduct", "point": "saddle 8", "what": "Between the two ends of its descents, Si2–O11 forms.", "unstable_mode_per_cm": "74i", "that_mode_mostly_changes": ["Si2–O11"], "free_energy_at_25_C_kJ_per_mol": {"ωB97M-V": 18.8, "PBE0-D3(BJ)": 23.1, "r²SCAN-D4": 18.1, "LC-ωPBE-D3(BJ)": 18.7, "ωB97M-V in C-PCM": 19.9}, "energy_without_thermal_terms_by_ωB97M-V_kJ_per_mol": -55.3, "centre": "Si2", "centre's_charge": 1.99, "centre's_neighbours": [{"atoms": "Si2–N5", "group": "NH₂(Si), which leaves", "length_ang": 1.9, "bond_order": 0.5, "charge": -0.96, "hydrogen_bonds_accepted": 0}, {"atoms": "Si2–F1", "group": "F", "length_ang": 1.62, "bond_order": 0.6, "charge": -0.6, "hydrogen_bonds_accepted": 0, "angle_from_the_leaving_atom": 93}, {"atoms": "Si2–F3", "group": "F", "length_ang": 1.656, "bond_order": 0.58, "charge": -0.61, "hydrogen_bonds_accepted": 0, "angle_from_the_leaving_atom": 171}, {"atoms": "Si2–F4", "group": "F", "length_ang": 1.638, "bond_order": 0.59, "charge": -0.6, "hydrogen_bonds_accepted": 0, "angle_from_the_leaving_atom": 87}, {"atoms": "Si2–O10", "group": "O(C)", "length_ang": 1.768, "bond_order": 0.51, "charge": -0.66, "hydrogen_bonds_accepted": 0, "angle_from_the_leaving_atom": 88}, {"atoms": "Si2–O11", "group": "O(C)", "length_ang": 2.534, "bond_order": 0.11, "charge": -0.57, "hydrogen_bonds_accepted": 1, "angle_from_the_leaving_atom": 87}]}, {"from": "intermediate 4", "to": "intermediate 5", "point": "saddle 9", "what": "Between the two ends of its descents, H28 moves from O14 to O13.", "unstable_mode_per_cm": "480i", "that_mode_mostly_changes": ["O14–H28", "O13–H28"], "free_energy_at_25_C_kJ_per_mol": {"ωB97M-V": -7.7, "PBE0-D3(BJ)": -6.3, "r²SCAN-D4": -20.2, "LC-ωPBE-D3(BJ)": -12.4, "ωB97M-V in C-PCM": -5.4}, "energy_without_thermal_terms_by_ωB97M-V_kJ_per_mol": -90.1, "note": "By ωB97M-V, with the thermal terms, it lies under a neighbouring minimum, and so is no barrier from that side.", "centre": "Si2", "centre's_charge": 1.93, "centre's_neighbours": [{"atoms": "Si2–N5", "group": "NH₂(Si), which leaves", "length_ang": 1.98, "bond_order": 0.43, "charge": -0.93, "hydrogen_bonds_accepted": 0}, {"atoms": "Si2–F1", "group": "F", "length_ang": 1.712, "bond_order": 0.48, "charge": -0.62, "hydrogen_bonds_accepted": 1, "angle_from_the_leaving_atom": 85}, {"atoms": "Si2–F3", "group": "F", "length_ang": 1.696, "bond_order": 0.51, "charge": -0.65, "hydrogen_bonds_accepted": 0, "angle_from_the_leaving_atom": 87}, {"atoms": "Si2–F4", "group": "F", "length_ang": 1.688, "bond_order": 0.53, "charge": -0.64, "hydrogen_bonds_accepted": 0, "angle_from_the_leaving_atom": 88}, {"atoms": "Si2–O7", "group": "OH", "length_ang": 1.738, "bond_order": 0.59, "charge": -0.86, "hydrogen_bonds_accepted": 1, "angle_from_the_leaving_atom": 178}, {"atoms": "Si2–O14", "group": "OH", "length_ang": 1.807, "bond_order": 0.47, "charge": -0.77, "hydrogen_bonds_accepted": 1, "angle_from_the_leaving_atom": 89}], "other_changing_bonds": [{"atoms": "O13–H28", "length_ang": 1.205, "bond_order": 0.42}, {"atoms": "O14–H28", "length_ang": 1.21, "bond_order": 0.41}]}], "net_reaction": {"about": "That bond's reaction with the neutral reagent, between separate molecules in the continuum with no explicit water, each at 1 mol/L but for water, which is pure. Against eight measured equilibria, ωB97M-V's net reactions are 28 kJ/mol (109%) too favourable for the four in which HF replaces a borate's OH, and 6 (47%) off on average for the rest.", "smiles": "F[Si](F)(F)N[SiH3] + O >> N[SiH3] + O[Si](F)(F)F", "free_energy_at_25_C_kJ_per_mol": {"ωB97M-V": -30.4, "PBE0-D3(BJ)": -28.5, "r²SCAN-D4": -34.3, "LC-ωPBE-D3(BJ)": -26.5, "CCSD(T)": -30.7, "ωB97M-V in C-PCM": -35.9}, "energy_without_thermal_terms_by_ωB97M-V_kJ_per_mol": -14.7}, "other_saddles_or_held_points": {"about": "These are the structures' own B3LYP-D4 energies, with no thermal terms, above the reactants' complex. None is on the paths above.", "list": [{"between": ["the products' complex", "intermediate 5"], "is_a_saddle": false, "energy_kJ_per_mol": 4.1, "changing_bonds_ang": ["Si–N 3.42"]}, {"between": ["intermediate 1", "an adduct"], "is_a_saddle": true, "energy_kJ_per_mol": 10.2, "changing_bonds_ang": ["N–H 1.28", "O–H 1.24"]}, {"between": ["intermediate 6", "an adduct"], "is_a_saddle": true, "energy_kJ_per_mol": 12.5, "changing_bonds_ang": ["Si–O 3.15"]}]}, "starts_in_the_search": 8182, "doubts": ["Some of these results are doubtful; see the notes after them."], "series": ["Si–NHSiH₃, with NH₂ or F on the centre, in which what changes is the number of F groups on the centre", "Si–NHSiH₃, with OH or F on the centre, in which what changes is the number of F groups on the centre", "SiF–NHSiH₃, with F or NHSiH₃ on the centre, in which what changes is the number of NHSiH₃ groups on the centre", "SiF₃ bound to N, in which what changes is the group that leaves", "SiF₃ bound to SiH₃ through a bridge, in which what changes is the bridge", "SiF₃–NHSiH₃ with each etchant"], "structures_ang": {"the separate cluster": ["F -2.493 -0.786 0.443", "Si -0.960 -1.150 0.191", "F -0.866 -1.523 -1.352", "F -0.737 -2.488 1.025", "N 0.131 0.044 0.590", "Si 0.981 1.204 -0.412", "H 0.312 0.137 1.595", "H 0.671 2.580 0.040", "H 0.517 0.998 -1.800", "H 2.444 0.985 -0.320"], "the reactants' complex": ["F 0.509 2.274 -2.270", "Si 0.815 2.271 -0.706", "F -0.538 2.635 0.050", "F 1.737 3.562 -0.511", "N 1.479 0.846 -0.173", "Si 2.757 -0.117 -0.871", "O -2.569 -0.132 1.223", "C -0.646 -0.897 -3.134", "C -1.042 -1.028 -1.692", "O -1.719 0.002 -1.229", "O -0.745 -2.007 -1.005", "O 0.763 -0.139 2.455", "O -1.249 1.692 2.844", "O -0.817 -2.227 1.701", "H 1.185 0.534 0.773", "H 3.145 0.533 -2.145", "H 3.922 -0.170 0.045", "H 2.293 -1.499 -1.129", "H -2.187 0.595 1.773", "H -2.144 -0.941 1.578", "H -1.511 -0.586 -3.738", "H 0.114 -0.105 -3.221", "H -0.234 -1.841 -3.508", "H -1.999 -0.090 -0.249", "H 0.274 -0.980 2.277", "H 1.481 -0.366 3.064", "H -0.452 1.113 2.798", "H -1.028 2.457 2.291", "H -0.819 -3.150 1.995", "H -0.775 -2.242 0.713"], "held point 1": ["F 1.300 3.693 -0.177", "Si 0.754 2.360 -0.862", "F 1.116 2.492 -2.414", "F -0.830 2.508 -0.798", "N 1.411 0.949 -0.283", "Si 2.408 -0.234 -1.098", "O -2.184 0.232 1.452", "C -1.140 -1.467 -2.986", "C -1.221 -1.297 -1.498", "O -2.042 -0.335 -1.125", "O -0.577 -1.982 -0.704", "O 1.403 0.204 2.556", "O -0.428 2.329 2.293", "O -0.422 -1.748 2.003", "H 1.358 0.785 0.737", "H 1.811 -0.583 -2.406", "H 3.779 0.282 -1.340", "H 2.487 -1.419 -0.219", "H -3.085 0.166 1.806", "H -1.673 -0.503 1.869", "H -2.150 -1.607 -3.401", "H -0.727 -0.545 -3.426", "H -0.500 -2.319 -3.244", "H -2.072 -0.185 -0.127", "H 0.839 -0.599 2.454", "H 2.242 -0.098 2.933", "H 0.295 1.724 2.549", "H -1.127 1.715 1.991", "H -0.567 -2.604 2.435", "H -0.456 -1.915 1.028"], "intermediate 1": ["F -3.088 -0.049 -1.795", "Si -2.332 0.671 -0.537", "F -3.444 0.029 0.547", "F -1.092 1.196 -1.634", "N -2.639 2.292 -0.092", "Si -1.863 3.737 -0.654", "O -1.131 -0.319 0.205", "C 3.580 0.261 -1.162", "C 2.094 0.361 -1.039", "O 1.423 -0.371 -0.302", "O 1.540 1.279 -1.801", "O -1.480 -1.722 2.198", "O 0.248 -3.735 2.079", "O 2.478 -2.422 1.244", "H -3.361 2.426 0.614", "H -2.489 4.871 0.072", "H -2.043 3.959 -2.111", "H -0.405 3.750 -0.374", "H -0.155 -0.301 -0.050", "H -1.311 -0.938 1.071", "H 3.998 -0.291 -0.312", "H 4.026 1.261 -1.242", "H 3.807 -0.284 -2.093", "H 2.168 -1.691 0.663", "H -0.865 -2.515 2.155", "H -2.381 -2.081 2.229", "H 0.550 1.271 -1.719", "H -0.002 -4.386 1.406", "H 3.084 -2.942 0.694", "H 1.082 -3.316 1.740"], "saddle 1": ["F -3.002 0.284 -2.216", "Si -2.310 0.639 -0.774", "F -3.524 -0.192 0.047", "F -0.996 1.388 -1.645", "N -2.615 2.121 0.026", "Si -1.784 3.631 -0.150", "O -1.197 -0.538 -0.228", "C 3.623 0.174 -1.271", "C 2.135 0.284 -1.176", "O 1.433 -0.498 -0.526", "O 1.617 1.283 -1.857", "O -1.713 -2.494 1.089", "O 0.265 -2.935 2.729", "O 2.447 -2.404 1.211", "H -3.380 2.111 0.698", "H -2.438 4.589 0.779", "H -1.872 4.186 -1.524", "H -0.346 3.544 0.210", "H -0.214 -0.470 -0.401", "H -1.468 -1.467 0.420", "H 3.887 -0.102 -2.305", "H 3.998 -0.588 -0.578", "H 4.083 1.150 -1.063", "H 2.143 -1.751 0.540", "H -0.970 -2.652 1.761", "H -2.530 -2.363 1.598", "H 0.626 1.308 -1.768", "H 1.089 -2.747 2.204", "H 2.728 -3.178 0.700", "H 0.285 -2.311 3.471"], "intermediate 2": ["F -2.846 0.484 -2.380", "Si -1.929 0.428 -1.023", "F -3.237 -0.290 -0.174", "F -0.610 1.136 -1.952", "N -1.862 1.761 0.057", "Si -0.778 3.109 0.048", "O -1.045 -0.986 -0.841", "C 3.933 -0.133 -1.083", "C 2.449 -0.077 -1.258", "O 1.671 -0.907 -0.782", "O 2.022 0.951 -1.966", "O -1.084 -2.465 1.212", "O -2.906 -1.105 2.439", "O 1.406 -2.069 1.732", "H -2.543 1.751 0.814", "H -1.138 3.956 1.216", "H -0.888 3.944 -1.176", "H 0.645 2.710 0.192", "H -0.071 -0.913 -0.987", "H -1.132 -1.908 0.338", "H 4.427 -0.038 -2.062", "H 4.227 -1.067 -0.592", "H 4.249 0.727 -0.470", "H 1.682 -1.708 0.859", "H -0.116 -2.351 1.527", "H -2.594 -0.383 3.008", "H 1.028 0.982 -1.989", "H -1.720 -1.982 1.845", "H 1.926 -2.880 1.853", "H -3.165 -0.677 1.596"], "saddle 2": ["F 1.603 -1.438 -2.381", "Si 1.501 -1.314 -0.693", "F 2.793 -2.297 -0.525", "F 1.425 -1.161 1.014", "N 1.786 0.458 -0.788", "Si 2.949 1.249 0.318", "O -2.448 0.012 1.946", "C -1.328 1.302 -2.309", "C -1.487 1.318 -0.811", "O -2.625 1.261 -0.288", "O -0.433 1.362 -0.075", "O -0.066 0.170 2.930", "O -2.056 -2.358 1.096", "O -0.037 -1.953 -0.682", "H 1.971 0.735 -1.758", "H 3.422 2.466 -0.378", "H 2.248 1.611 1.566", "H 4.085 0.347 0.603", "H -2.534 0.602 1.104", "H -1.525 0.181 2.356", "H -0.542 2.003 -2.624", "H -1.009 0.289 -2.607", "H -2.276 1.534 -2.808", "H -1.305 -2.241 0.460", "H 0.309 1.064 2.969", "H 0.639 0.981 -0.514", "H -2.380 -0.960 1.600", "H -2.779 -2.745 0.578", "H -0.378 -2.183 -1.560", "H 0.475 -0.297 2.259"], "intermediate 3": ["F 2.857 -2.276 -0.411", "Si 1.423 -1.594 -0.791", "F 1.797 -1.614 -2.417", "F 0.172 -2.624 -1.030", "N 0.992 -1.688 1.114", "Si 2.236 -1.111 2.301", "O -2.271 -0.977 -1.039", "C -1.920 2.278 2.255", "C -1.155 1.256 1.472", "O -0.169 1.758 0.752", "O -1.410 0.049 1.484", "O 0.927 1.505 -2.872", "O -1.754 1.130 -2.740", "O 1.187 0.030 -0.716", "H 0.758 -2.663 1.339", "H 2.966 0.013 1.686", "H 1.516 -0.675 3.516", "H 3.121 -2.256 2.584", "H -1.998 -0.666 -0.152", "H -1.677 -1.724 -1.219", "H -2.711 1.799 2.843", "H -2.356 3.013 1.561", "H -1.230 2.822 2.918", "H 1.284 1.128 -3.690", "H -0.056 1.379 -2.928", "H 0.105 -1.168 1.251", "H -1.936 0.353 -2.154", "H -2.217 0.935 -3.569", "H 0.318 1.046 0.232", "H 1.201 0.543 -1.580"], "held point 2": ["F -1.603 -0.794 2.933", "Si -0.126 -0.412 2.485", "F 0.367 -1.541 1.482", "F 0.782 -0.619 3.779", "N -2.019 -0.410 -0.358", "Si -2.805 -1.934 -0.424", "O 0.057 1.074 1.977", "C 1.669 -2.321 -1.717", "C 1.652 -0.879 -1.304", "O 0.776 -0.090 -1.660", "O 2.642 -0.535 -0.506", "O 2.401 1.817 0.617", "O 0.020 2.548 -1.595", "O -1.453 2.588 0.651", "H -1.157 -0.262 -0.883", "H -3.518 -2.246 -1.700", "H -1.787 -2.995 -0.228", "H -3.818 -1.996 0.660", "H 1.614 1.662 1.183", "H 0.404 1.641 -1.573", "H 1.281 -2.918 -0.876", "H 2.696 -2.657 -1.920", "H 1.027 -2.477 -2.592", "H -0.618 1.667 1.452", "H 3.135 1.957 1.235", "H 2.544 0.410 -0.147", "H 0.778 3.144 -1.496", "H -2.561 0.450 -0.303", "H -1.437 3.479 1.034", "H -0.943 2.652 -0.205"], "the products' complex": ["F 1.855 -2.255 -0.894", "Si 1.393 -0.884 -1.836", "F 0.953 0.457 -2.805", "F 2.317 -1.457 -3.063", "N 0.435 2.268 -0.177", "Si -0.742 2.727 -1.498", "O -0.191 -1.385 -1.711", "C -2.797 0.413 1.215", "C -1.510 -0.317 1.457", "O -1.615 -1.626 1.420", "O -0.437 0.262 1.649", "O 2.217 -0.491 1.897", "O 0.604 -2.998 1.392", "O 2.106 0.164 -0.757", "H -0.030 1.781 0.618", "H 0.058 3.255 -2.615", "H -1.601 3.765 -0.895", "H -1.498 1.507 -1.818", "H 2.273 -1.445 2.059", "H -0.820 -0.805 -2.162", "H -3.620 -0.059 1.771", "H -3.034 0.339 0.141", "H -2.697 1.470 1.490", "H -0.718 -2.105 1.460", "H 1.250 -0.308 1.904", "H 1.167 1.573 -0.493", "H 1.054 -2.796 0.541", "H 0.388 -3.943 1.354", "H 2.306 -0.189 0.144", "H 0.931 3.080 0.214"], "saddle 3": ["F 2.778 -1.947 -0.598", "Si 1.206 -1.551 -0.825", "F 1.264 -1.477 -2.488", "F 0.471 -3.024 -0.922", "N 0.834 -1.657 1.089", "Si 2.158 -1.212 2.245", "O -1.472 -1.051 -1.041", "C -1.833 2.397 2.420", "C -1.173 1.376 1.545", "O -0.137 1.830 0.871", "O -1.550 0.203 1.462", "O 0.824 1.692 -2.813", "O -1.737 0.789 -3.065", "O 1.074 0.104 -0.666", "H 0.531 -2.616 1.295", "H 2.805 0.018 1.757", "H 1.522 -0.991 3.562", "H 3.087 -2.356 2.293", "H -1.637 -0.604 -0.184", "H -2.040 -1.836 -1.037", "H -2.719 1.974 2.907", "H -2.110 3.275 1.817", "H -1.112 2.736 3.181", "H 1.350 1.453 -3.591", "H -0.101 1.404 -3.026", "H -0.002 -1.078 1.283", "H -1.700 0.084 -2.373", "H -1.950 0.323 -3.888", "H 0.295 1.111 0.302", "H 1.075 0.632 -1.510"], "intermediate 4": ["F 1.864 -2.612 -0.990", "Si 0.558 -2.154 -0.025", "F 1.570 -1.927 1.301", "F 0.206 -3.749 0.395", "N -0.553 -2.386 -1.648", "Si -2.191 -1.626 -1.650", "O -0.858 -1.552 0.812", "C -1.389 2.989 2.149", "C -0.965 1.713 1.492", "O -0.034 1.655 0.676", "O -1.645 0.654 1.846", "O 3.081 0.606 -1.325", "O 2.146 3.012 -0.405", "O 0.825 -0.439 -0.608", "H -0.641 -3.397 -1.812", "H -2.067 -0.194 -1.332", "H -2.705 -1.778 -3.034", "H -3.063 -2.370 -0.724", "H -1.295 -0.207 1.402", "H -1.262 -2.225 1.378", "H -2.476 3.120 2.040", "H -0.854 3.843 1.718", "H -1.171 2.920 3.227", "H 2.869 1.514 -0.987", "H 3.844 0.309 -0.805", "H -0.010 -2.045 -2.450", "H 1.348 2.687 0.067", "H 2.674 3.464 0.271", "H 0.443 0.323 -0.076", "H 1.751 -0.149 -0.903"], "held point 3": ["F 1.573 -2.618 -0.794", "Si 1.131 -2.459 0.770", "F 2.436 -2.774 1.687", "F 0.576 -4.040 0.778", "N -1.514 -1.712 -1.263", "Si -1.085 -0.377 -2.261", "O -0.182 -1.947 1.675", "C -1.966 2.510 1.349", "C -1.111 1.290 1.457", "O 0.124 1.325 1.372", "O -1.765 0.164 1.615", "O 2.697 0.441 -1.361", "O 1.571 2.787 -0.564", "O 1.562 -0.716 0.609", "H -2.129 -1.560 -0.466", "H 0.034 -0.789 -3.144", "H -2.170 0.140 -3.149", "H -0.666 0.745 -1.391", "H -1.143 -0.629 1.636", "H -0.750 -2.671 1.981", "H -2.346 2.559 0.314", "H -1.375 3.411 1.552", "H -2.831 2.444 2.023", "H 2.360 1.354 -1.164", "H 3.662 0.493 -1.275", "H -1.708 -2.615 -1.692", "H 0.955 3.155 -1.216", "H 0.999 2.407 0.137", "H 0.998 0.022 0.993", "H 2.062 -0.339 -0.206"], "intermediate 5": ["F -0.780 -1.956 -0.403", "Si -0.210 -0.632 -1.357", "F 0.487 0.534 -2.378", "F -1.456 -0.922 -2.473", "N 0.860 -1.971 -2.365", "Si 0.791 -3.695 -1.844", "O -1.171 0.524 -0.468", "C 0.069 4.673 1.534", "C -0.179 3.207 1.333", "O -0.172 2.400 2.272", "O -0.402 2.863 0.090", "O -1.543 -1.704 2.178", "O 0.505 -0.104 2.155", "O 1.127 -0.471 -0.212", "H 1.835 -1.649 -2.355", "H -0.587 -4.186 -2.020", "H 1.703 -4.445 -2.742", "H 1.277 -3.792 -0.456", "H -0.670 1.867 -0.061", "H -2.068 0.621 -0.817", "H -0.816 5.239 1.205", "H 0.913 4.989 0.902", "H 0.284 4.891 2.586", "H 0.174 0.851 2.192", "H -1.400 -1.927 1.232", "H 0.575 -1.896 -3.348", "H -0.297 -0.711 2.297", "H 0.805 -0.268 1.135", "H 1.769 0.206 -0.475", "H -1.422 -2.536 2.662"], "intermediate 6": ["F -0.471 -0.938 -0.542", "Si 0.297 0.563 -0.727", "F 0.980 2.084 -0.878", "F 0.853 0.096 -2.251", "N -1.320 1.234 -1.533", "Si -2.598 1.996 -0.488", "O 2.399 -2.518 -0.180", "C -0.820 1.794 3.065", "C 0.121 1.214 2.053", "O 1.295 0.918 2.327", "O -0.392 1.045 0.867", "O 0.025 -3.103 1.104", "O 1.819 -0.053 0.027", "O 1.735 -2.475 -2.848", "H -1.039 1.912 -2.253", "H -3.657 2.420 -1.435", "H -3.127 0.976 0.430", "H -2.022 3.176 0.177", "H 1.632 -2.927 0.285", "H 2.223 -2.658 -1.143", "H -1.109 2.807 2.742", "H -1.739 1.189 3.101", "H -0.353 1.837 4.056", "H 1.862 0.233 0.994", "H -0.326 -2.355 0.581", "H -0.499 -3.871 0.829", "H -1.744 0.464 -2.065", "H 2.064 -1.060 -0.049", "H 1.434 -1.548 -2.774", "H 2.477 -2.450 -3.472"], "saddle 4": ["F -2.389 -0.106 2.391", "Si -1.152 -0.233 1.320", "F -2.054 -0.136 -0.081", "F 0.112 -0.189 2.403", "N -0.973 -1.997 1.120", "Si -2.101 -2.963 0.195", "O -0.890 1.532 1.143", "C 2.779 -0.766 -1.404", "C 1.563 -0.964 -0.554", "O 0.731 -0.066 -0.354", "O 1.405 -2.161 -0.048", "O 1.451 2.599 1.512", "O -1.645 2.914 -0.887", "O 0.671 2.138 -2.024", "H -0.711 -2.441 2.004", "H -1.856 -2.785 -1.255", "H -1.853 -4.384 0.551", "H -3.525 -2.654 0.480", "H 0.025 1.916 1.348", "H -2.417 2.564 -1.358", "H 3.102 0.282 -1.369", "H 2.503 -1.009 -2.444", "H 3.589 -1.440 -1.096", "H -1.271 2.036 0.338", "H 1.755 2.611 2.433", "H 2.103 2.053 1.042", "H -0.861 2.693 -1.456", "H 0.485 -2.180 0.433", "H 0.667 1.799 -2.931", "H 0.756 1.340 -1.451"], "saddle 5": ["F -2.039 -0.269 0.973", "Si -0.418 -0.682 0.914", "F -0.356 -1.254 2.489", "F 1.219 -0.894 0.638", "N -0.040 1.109 1.521", "Si 1.661 1.704 1.520", "O -1.017 0.768 4.330", "C -0.958 1.432 -2.968", "C -0.969 1.285 -1.474", "O -0.374 0.193 -0.995", "O -1.471 2.109 -0.720", "O 0.943 -1.072 -2.591", "O -0.743 -2.165 0.140", "O 1.006 -3.407 -1.435", "H -0.423 1.188 2.481", "H 2.457 0.861 2.430", "H 2.164 1.696 0.134", "H 1.613 3.093 2.031", "H -0.812 -0.136 4.029", "H 1.833 -0.687 -2.638", "H -1.387 0.535 -3.439", "H 0.082 1.524 -3.317", "H -1.525 2.324 -3.260", "H -0.630 1.736 0.946", "H 1.048 -2.012 -2.233", "H 0.253 -0.418 -1.766", "H -1.683 -2.349 0.007", "H -0.328 0.971 4.982", "H 0.572 -4.114 -1.936", "H 0.321 -3.068 -0.795"], "saddle 6": ["F -2.402 2.442 1.309", "Si -1.278 1.326 0.926", "F 0.030 2.213 1.194", "F -1.541 1.271 -0.663", "N -1.761 0.075 1.938", "Si -3.079 0.062 3.089", "O 1.719 0.018 -3.949", "C 1.930 -0.026 1.992", "C 1.410 -0.519 0.678", "O 2.213 -1.301 0.019", "O 0.295 -0.197 0.223", "O 0.783 2.048 -2.341", "O -1.170 -1.994 -1.397", "O 1.449 -2.100 -2.264", "H -1.804 -1.506 -1.945", "H -4.388 0.266 2.423", "H -2.910 1.119 4.115", "H -3.049 -1.270 3.735", "H 2.637 0.222 -4.183", "H 0.473 -2.180 -2.157", "H 2.377 0.968 1.830", "H 1.111 0.084 2.714", "H 2.704 -0.699 2.380", "H -0.020 1.733 -1.893", "H 1.404 2.231 -1.618", "H 1.422 0.774 -3.385", "H -0.757 -1.316 -0.824", "H -1.232 -0.794 1.883", "H 1.576 -1.355 -2.909", "H 1.858 -1.596 -0.920"], "saddle 7": ["F -3.121 0.220 -0.757", "Si -1.466 0.243 -1.007", "F -1.654 0.606 -2.578", "F -1.331 1.513 0.018", "N -1.327 -1.467 -0.507", "Si -0.295 -2.576 -1.479", "O 2.131 -0.328 1.406", "C 0.923 2.214 -2.327", "C 1.265 1.023 -1.478", "O 2.417 0.792 -1.100", "O 0.306 0.192 -1.143", "O -0.212 -1.583 1.750", "O -1.233 0.177 3.445", "O 0.547 1.866 2.203", "H -0.678 -0.981 2.407", "H -0.949 -3.900 -1.389", "H 1.052 -2.628 -0.881", "H -0.243 -2.128 -2.885", "H 2.340 -0.061 0.479", "H 0.027 1.966 1.388", "H 1.808 2.842 -2.478", "H 0.539 1.868 -3.299", "H 0.125 2.802 -1.850", "H -0.783 -1.500 0.666", "H 0.699 -1.189 1.633", "H 2.965 -0.617 1.806", "H -2.137 0.457 3.234", "H -2.256 -1.876 -0.362", "H 1.190 1.155 1.986", "H -0.648 0.897 3.098"], "saddle 8": ["F -0.753 2.005 -2.464", "Si -0.445 1.766 -0.892", "F -0.464 3.364 -0.458", "F -1.861 1.523 -0.105", "N -0.352 -0.119 -1.105", "Si 0.992 -0.877 -2.048", "O -0.577 -1.732 1.273", "C 3.159 1.632 0.728", "C 1.697 1.611 0.448", "O 1.320 1.785 -0.800", "O 0.804 1.440 1.288", "O -2.910 -1.073 -1.984", "O -3.265 -1.597 0.685", "O 0.562 -0.370 3.352", "H -0.379 -0.589 -0.171", "H 1.270 -0.039 -3.228", "H 2.158 -0.986 -1.152", "H 0.512 -2.216 -2.449", "H -0.160 -2.599 1.161", "H -3.689 -2.437 0.916", "H 3.355 1.402 1.781", "H 3.550 2.632 0.481", "H 3.666 0.910 0.072", "H -0.162 -1.335 2.081", "H -3.503 -0.351 -2.239", "H -3.147 -1.282 -1.046", "H -2.326 -1.692 0.975", "H -1.266 -0.411 -1.524", "H 1.402 -0.727 3.679", "H 0.811 0.362 2.747"], "saddle 9": ["F -1.298 -1.849 -0.617", "Si -0.470 -0.620 -1.477", "F 0.532 0.419 -2.367", "F -1.624 -0.656 -2.708", "N 0.443 -2.119 -2.395", "Si 1.704 -3.056 -1.505", "O -1.276 0.659 -0.620", "C 0.582 4.433 1.666", "C 0.047 3.060 1.379", "O -0.202 2.241 2.270", "O -0.132 2.812 0.103", "O -2.205 -1.665 1.933", "O 0.121 -0.396 2.105", "O 0.803 -0.679 -0.195", "H 0.844 -1.747 -3.264", "H 1.142 -3.532 -0.230", "H 2.046 -4.213 -2.366", "H 2.890 -2.196 -1.338", "H -0.572 1.901 -0.109", "H -2.125 0.910 -1.011", "H -0.126 5.185 1.285", "H 1.531 4.574 1.125", "H 0.737 4.573 2.742", "H -0.073 0.581 2.173", "H -2.022 -1.833 0.984", "H -0.296 -2.760 -2.708", "H -0.759 -0.867 2.184", "H 0.472 -0.559 0.964", "H 1.531 -0.058 -0.352", "H -2.245 -2.542 2.347"]}, "notes_on_the_results": {"doubts": ["By ωB97M-V, the way into intermediate 6 is within 4 kJ/mol of the highest top still to be crossed, so it's uncertain whether that minimum is reached. With it the barrier is 50 kJ/mol."]}, "run_times": ["search by a learned potential (OrbMol-v2) plus a model of solvation (30 atoms): 939 s on 32 vCPUs (AMD EPYC).", "convergence of saddles, with the descents to their ends, by B3LYP-D4 in C-PCM water, in PySCF, 18 runs (30 atoms): 194 to 950 s each on 16 vCPUs (AMD EPYC, Intel Xeon).", "relaxation of the lowest candidates by B3LYP-D4 in C-PCM water, in PySCF, 10 runs (30 atoms): 60 to 706 s each on 16 vCPUs (AMD EPYC, Intel Xeon).", "vibrations by B3LYP-D4 in C-PCM water, in PySCF, 20 runs (30 atoms): 570 to 1,532 s each on 32 vCPUs (AMD EPYC, Intel Xeon).", "def2-TZVPD single points in PySCF, in four functionals in SMD water, and in ωB97M-V also in C-PCM and a vacuum, 23 runs (30 atoms): 694 to 1,115 s each on 8 vCPUs (AMD EPYC, Intel Xeon).", "search by a learned potential (OrbMol-v2) plus a model of solvation, 4 runs (3 to 10 atoms): 10 to 213 s each on 4 vCPUs (AMD EPYC).", "relaxation of the lowest candidates by B3LYP-D4 in C-PCM water, in PySCF, 5 runs (3 to 20 atoms): 16 to 275 s each on 4 vCPUs (AMD EPYC, Intel Xeon).", "vibrations by B3LYP-D4 in C-PCM water, in PySCF, 4 runs (3 to 10 atoms): 7 to 110 s each on 4 vCPUs (AMD EPYC).", "search by a learned potential (OrbMol-v2) plus a model of solvation, 2 runs (20 atoms): 389 to 767 s each on 16 vCPUs (AMD EPYC).", "vibrations by B3LYP-D4 in C-PCM water, in PySCF (20 atoms): 231 s on 16 vCPUs (AMD EPYC).", "def2-TZVPD single points in PySCF, in four functionals in SMD water, and in ωB97M-V also in C-PCM and a vacuum, 5 runs (3 to 20 atoms): 18 to 510 s each on 4 vCPUs (AMD EPYC)."]}